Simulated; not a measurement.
{"formula": "Fe3Al2Si4", "space_group": "Cmcm", "property": "core-level shift in X-ray photoemission", "of": {"line": "Al 2p", "reference": "aluminium, in space group 225"}, "method": {"name": "r²SCAN without spin–orbit coupling, with a core electron lifted to the Fermi level on one atom in a supercell of 54 atoms, and the valence electrons relaxed (ΔSCF). Our own script subtracts the reference crystal's result", "program": "VASP 6.6.1", "known_error": "In our tests on 43 lines of metals it missed the measured shifts by 0.3 eV on average, and Pd's and Pt's in intermetallics were about 0.6 too high."}, "notes": ["A positive shift is a higher binding energy than the reference's. The initial-state part is from the level's depth in the ground state, and the screening part is positive where the hole is screened less well than in the reference. Satellites, vibrations and surfaces are left out.", "The level's depth is from the crystal's own cell, and the screening part from two runs of the supercell with the same settings, with the hole and without. There the hole's atom is a species of its own, and the others may have softer PAW files.", "The reference was calculated at its measured structure.", "The remaining notes are on the crystal's structure and ground state.", "r²SCAN puts the magnetic metals Cr, Fe and Co too low in energy beside many of their compounds, so one that has been made can seem unstable, most of all where that element is among its competing phases."], "structure": {"cell": {"a": 3.626, "b": 12.121, "c": 9.977}, "sites": [["Fe", "4c", 0, 0.1471, 0.25], ["Fe", "8f", 0, 0.35, 0.1258], ["Al", "8f", 0, 0.4425, 0.6097], ["Si", "4c", 0, 0.7585, 0.25], ["Si", "4c", 0, 0.9539, 0.25], ["Si", "8f", 0, 0.1809, 0.0134]], "relaxed_in": "r²SCAN", "starting_structure": "a measured one from the Crystallography Open Database"}, "values": {"binding_energy_from_the_fermi_level_eV": 72.69, "binding_energy_shift_eV": -0.01, "initial_state_part_eV": -0.44, "screening_part_eV": 0.43, "counted_from": "the Fermi level", "reference_counted_from": "the Fermi level"}, "ground_state": {"method": "r²SCAN", "program": "our DFT code", "energy_above_hull_meV_per_atom": 26, "magnetic_order": "none"}, "run_times": {"this_property": ["VASP, r²SCAN ground state with its core levels, 2 runs: 12 s (1 atom, 23×23×23 k-mesh) and 4.5 min (18 atoms, 432 k-points) on 16 vCPUs.", "VASP, r²SCAN ΔSCF core-level binding energy from a ground state and a core-hole run, 2 runs: 77 s (27 atoms, 4×4×4 k-mesh) and 13 min (54 atoms, 36 k-points) on 16 vCPUs (AMD EPYC).", "Together these used 4.9 vCPU-hours.", "Its runs, timed or not, include those on its reference."]}}